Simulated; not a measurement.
{"formula": "KRuH2Br8", "space_group": "C2/m", "property": "effective masses", "method": {"name": "r²SCAN+rVV10 without spin–orbit coupling or phonons, as the bare bands' conductivity masses, averaged over each edge's carriers at 300 K", "program": "The DFT code and BoltzTraP2 26.3.1", "known_error": "We have no test on magnets, whose masses depend strongly on the functional."}, "notes": ["A carrier's mass is the harmonic mean over directions.", "The distance to the next band is the least at one k-point, among the states within 0.1 eV of the edge.", "The moments are held in their order, which a real crystal may have lost at 300 K. Another order, even of nearly the same energy, can halve or double a heavy mass.", "Values are capped at 50 mₑ. A heavier mass is only rough, and the interpolation's noise can make it far too light.", "The remaining notes are on the crystal's structure and ground state.", "Without a U, the gap in r²SCAN+rVV10 of a compound with moments on an open d shell can be several times too narrow.", "r²SCAN+rVV10 can choose the wrong magnetic order, or give one to a crystal that really has none."], "caution": "Some of these results are doubtful; see the notes after them.", "values": {"electron_mass_mₑ": 1.3, "electron_masses_by_direction_mₑ": {"along b": 0.5, "along a": 2.9, "normal to the ab plane": 44}, "electron_density_of_states_mass_mₑ": 2.1, "effective_density_of_conduction_states_at_300_K_per_cm3": 7.9e+19, "distance_to_the_next_conduction_band_of_its_spin_eV": 0.11, "hole_mass_mₑ": 1.2, "hole_masses_by_direction_mₑ": {"along b": 0.49, "along a": 2.2, "normal to the ab plane": "over 50"}, "hole_density_of_states_mass_mₑ": 2.7, "effective_density_of_valence_states_at_300_K_per_cm3": 1.1e+20, "distance_to_the_next_valence_band_of_its_spin_eV": 0.11}, "structure": {"cell": {"a": 10.638, "b": 7.192, "c": 8.895, "beta": 100.46}, "sites": [["K", "2a", 0, 0, 0], ["Ru", "2c", 0, 0, 0.5], ["H", "4i", 0.2828, 0, 0.7774], ["Br", "4i", 0.2337, 0, 0.5161], ["Br", "4i", 0.3151, 0, 0.9443], ["Br", "8j", 0.0213, 0.2455, 0.6968]], "relaxed_in": "r²SCAN+rVV10", "starting_structure": "a calculated one from the Alexandria database"}, "ground_state": {"method": "r²SCAN+rVV10", "program": "dft", "energy_above_hull_meV_per_atom": 30, "magnetic_order": "antiferromagnetic"}, "notes_on_the_results": {"notes": ["Holes: 0.49 mₑ along b, 2.19 along a and 720 normal to the ab plane, with a harmonic mean of 1.20. Their density-of-states mass, with all bands and valleys, is 2.67 mₑ. At the edge's own wavevector, the next band of its spin lies 0.25 eV lower. Among the states within 0.1 eV of the edge, that vertical distance falls to about 0.11 eV.", "The gap of these bands, 0.21 eV, is well under HSE06's, 0.86, so their edges may be other states than the real ones, or have other shapes.", "The magnetic cell is twice as large as the crystal's primitive cell. That folds the bands, so the next band can be the same one, brought from another wavevector.", "The remaining notes are on the crystal's structure and ground state.", "The crystal's relaxation began in space group P-1 with 12 atoms in the primitive cell, and ended within 0.03 Å of the higher symmetry of space group C2/m.", "The crystal's strongest bonds, judged by their lengths, formed chains before its relaxation, and now form a three-dimensional network.", "A non-collinear magnetic order, of which none was calculated, is likely to be lower.", "The ground state leaves out spin–orbit coupling, which is strong on Ru, and can change or remove the moments, and with them the order and any gap."]}, "run_times": {"this_property": ["r²SCAN+rVV10 single point with band energies, 5 runs (24 atoms, 72 k-points, spin-polarised): from 56 s (bands at 268 k-points) to 3.1 min (bands at 320 k-points) on 16 vCPUs, summing to 11 min.", "BoltzTraP2, band interpolation and Boltzmann transport (24 atoms, 16 bands, 566 irreducible k-points): 6 s on 4 vCPUs (AMD EPYC).", "Together these used 2.8 vCPU-hours."]}}